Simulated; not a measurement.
{"formula": "Ti3RhC", "space_group": "Imma", "property": "plasma frequency and Fermi velocity", "method": {"name": "r²SCAN", "program": "The DFT code and BoltzTraP2 26.3.1", "known_error": "In our tests on 28 metals, its plasma frequencies missed the measured ones by 13% in the median and were mostly too high, most of all in the magnets Fe and FeSn, at 1.7 and 2.6 times the measured."}, "notes": ["BoltzTraP2 interpolated the bands from 216 irreducible k-points. The sums over the Fermi surface are at 300 K, without spin–orbit coupling. The plasma frequency is Drude's, unscreened. All electrons are taken to have one mean free path λ, which isn't calculated. Correlations that make electrons heavier are left out."], "values": {"plasma_frequency_eV": 3.32, "rms_fermi_velocity_1e5_m_per_s": 2.97, "resistivity_times_mean_free_path_1e-16_ohm_m2": 13.8, "lowest_plasma_frequency_eV": 3.19, "highest_plasma_frequency_eV": 3.48, "resistivity_times_mean_free_path_along_best_axis_1e-16_ohm_m2": 12.8, "resistivity_times_mean_free_path_along_worst_axis_1e-16_ohm_m2": 14.3}, "structure": {"cell": {"a": 5.863, "b": 8.181, "c": 5.85}, "sites": [["Ti", "4e", 0, 0.25, 0.0909], ["Ti", "8g", 0.25, 0.5493, 0.25], ["Rh", "4e", 0, 0.25, 0.5077], ["C", "4a", 0, 0, 0]], "relaxed_in": "r²SCAN", "starting_structure": "a calculated one from the Open Quantum Materials Database"}, "ground_state": {"method": "r²SCAN", "program": "dft", "energy_above_hull_meV_per_atom": 68, "magnetic_order": "none"}, "notes_on_the_results": {"notes": ["The plasma frequency is 3.48 eV along a, 3.27 along c and 3.19 along b, with a root mean square of 3.32. On their own k-mesh, these sums have 0.67 states per eV and atom at the Fermi level.", "The resistivity times λ is 12.8 × 10⁻¹⁶ Ω m² along a, 14.3 along c and 14.3 along b, with a harmonic mean of 13.8."]}, "run_times": {"this_property": ["r²SCAN single point with band energies (10 atoms, 300 k-points, bands at 95 k-points): 33 s on 4 vCPUs (Intel Xeon).", "r²SCAN single point with band energies, 2 runs (10 atoms, 300 k-points): 12 s (bands at 320 k-points) and 16 s (bands at 216 k-points) on 16 vCPUs.", "BoltzTraP2, band interpolation and Boltzmann transport, 2 runs (10 atoms, 7 bands): 5 s (95 irreducible k-points) and 5 s (216 irreducible k-points) on 4 vCPUs (AMD EPYC).", "Together these used 10 vCPU-minutes."]}}